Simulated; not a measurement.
{"title": "NF₃ breaking its N–F bond, on bare WC(0001), ending in W", "sort": "an etchant's dissociation", "process": "chemical etching, by neutral molecules or atoms in a vacuum, with no ions, light or solvent", "equation": "the surface + NF₃(g) → F (on 3 W) + NF₂ (on 1 W)", "notation": "A star marks an atom that is bound to the rest of the solid, a dot a dangling bond, and (g) one molecule or atom in the gas.", "surface": "bare WC(0001), ending in W.", "molecules": ["NF₃, nitrogen trifluoride"], "series": [{"series": "A molecule breaks one of its bonds on a bare surface (the surface: bare WC(0001), ending in W)", "what_changes": "the etchant", "here": "NF₃"}, {"series": "A molecule breaks one of its bonds on a bare surface (the etchant: NF₃)", "what_changes": "the surface and its site", "here": "bare WC(0001), ending in W"}], "method": {"slab": "The slab was cut from the bulk crystal, with 7 atomic layers, and W outermost on both sides. The lowest 3 are held at the bulk's places. For this record DFT relaxed all but the 36 held atoms of the slab's 84 (W₄₈C₃₆), in a periodic cell of 10.07 by 10.07 Å at 120° (0.88 nm²) that is 27.5 Å high.", "dft": "Plane-wave PAW DFT, with a cutoff of 570 eV (around which the plane waves fade out), a 3×3 mesh of k-points centred on Γ, Gaussian smearing of 0.2 eV and a dipole correction. Each gas is one molecule in a box, at the same cutoff. Structures were converged on r²SCAN+rVV10's own forces, to 0.03 eV/Å unless a doubt says otherwise, by our optimiser, in which a learned potential only chooses the next point. Each energy is then a single point with a search for lower electronic states, magnetic ones included. The values in rev-vdW-DF2 and RPBE are such single points on r²SCAN+rVV10's structures, and not those methods' own minima or saddles. RPBE has no dispersion term, so can put a state that dispersion binds, as it does a large adsorbed molecule, far too high.", "search": "Paths were searched with the potential PET-MAD (PET-MAD-S 1.6, learned from r²SCAN without spin), with D3(BJ) added. From 2 choices of reacting atoms it relaxed 147 poses with the bonds half made, tried to climb from 28 of them to saddles, and drove the bonds from 10 other starts, and found 12 paths, repeats included. The choices were of these sorts: with only F drawn to W; with F drawn to W and N to W. 2 of the lowest paths were then tried in DFT. The record gives one that runs downhill from the gas if there is one, and otherwise the lowest, preferring those without side reactions. Each saddle has a negative curvature in DFT, and was followed down on both sides. A lower path, or another reaction altogether, may exist. Any barrier between the gas and the path's start wasn't searched for in DFT. Beside those counts, a second search from 40 new starts, with another learned potential, offered DFT no further path. The lowest product was sought from poses of the whole gas, and then by 760 relaxations in another learned potential, with the fragments set down at random sites or as in like cases' products. DFT relaxed 4 of the forms that those searches gave, and 1 more, built by rule from this or like cases' products. The times that are listed leave out those searches' runs on the potentials.", "zero_point_terms": "They are harmonic, from the vibrations of 11 atoms at and around the reacting bonds, with all the others held.", "warnings": "The optimiser's points go through the program's interface for dynamics, which can warn of a trajectory's energy whenever the search jumps to an unrelated structure. A real change of electronic state at a given structure shows against its single point, and is then listed as a doubt."}, "known_errors": ["This sort of step hasn't been checked against measurements. Where 17 saddles from the same search were set against experiments, mostly for small molecules on silicon and metals, r²SCAN+rVV10's energy from the gas was off by 0.38 eV on average (70% of their mean size), and too low in 16. In a related check of 14 measured bonds of H, O, Cl and I atoms to metals, r²SCAN+rVV10 overbound by a mean 12% (28% in the four with a halogen), where RPBE erred by 5%.", "In a random 44 steps with a whole barrier, a harder search from another seed moved that by a mean 0.04 eV (3%), and lowered no highest saddle by over 0.05 eV, but in two it found only a barrier 0.3 or 0.5 eV (5 or 48%) higher. Of eight with a partial or stray path, it lowered one by 1.05 eV (75% of those barriers' mean). Of 11 with no barrier, it gave a saddle in one. ", "Energies are electronic ones, extrapolated to no smearing, with no zero-point, thermal or entropy terms and no spin–orbit coupling. They hold for this slab and coverage, and the slab's size wasn't varied for this case."], "reacting_bonds": {"mechanism_searched": "One N–F bond parts. The halves were drawn towards open atoms of the surface, but are free to end anywhere, or to part further.", "site_and_mechanism": "with F drawn to W and N to W", "bonds_to_break": ["F86–N85"], "pairs_that_the_search_drew_together": ["W73–F86", "W74–N85"]}, "outcome": "One saddle was found on the path. The lowest product found in which two of the gas's bonds have parted is 2 F (each on 3 W) + NF (on 3 W). The lowest product found with just one bond parted gives -4.16 eV in r²SCAN+rVV10, but has a poor site or pose, and from a better one its fragments parted further as DFT relaxed them.", "values": [{"quantity": "barrier", "definition": "The energy of the saddle less that of the path's start.", "eV": {"r²SCAN+rVV10": 0.13, "rev-vdW-DF2": -0.02, "RPBE": 0.06}, "agreement": "The slab's 2 methods with dispersion lie on both sides of zero, and span 0.15 eV, or 115% of r²SCAN+rVV10's value.", "zero_point_term_to_add_eV": {"r²SCAN+rVV10": -0.05}}, {"quantity": "saddle's energy from the gas", "definition": "The energy of the saddle less that of the reactants apart. It's negative where the saddle lies below the gas's level.", "eV": {"r²SCAN+rVV10": -0.46, "rev-vdW-DF2": -0.5, "RPBE": 0.21}, "agreement": "The slab's 2 methods with dispersion agree on the sign, and span 0.04 eV, or 9% of r²SCAN+rVV10's value. RPBE, without dispersion, has the opposite sign to r²SCAN+rVV10.", "zero_point_term_to_add_eV": {"r²SCAN+rVV10": -0.03}}, {"quantity": "reverse barrier", "definition": "The energy of the saddle less that of the path's end.", "eV": {"r²SCAN+rVV10": 3.7, "rev-vdW-DF2": 3.43, "RPBE": 3.2}, "agreement": "The slab's 2 methods with dispersion span 0.27 eV, or 7% of r²SCAN+rVV10's value.", "zero_point_term_to_add_eV": {"r²SCAN+rVV10": -0.01}}, {"quantity": "largest rise", "definition": "Each method's own largest rise from one state to a later one, between the reactants and the products, among the states that it calculated. In r²SCAN+rVV10 it's from the path's start to the saddle.", "eV": {"r²SCAN+rVV10": 0.13, "rev-vdW-DF2": 0.0, "RPBE": 0.21}, "agreement": "The slab's 2 methods with dispersion span 0.13 eV, or 100% of r²SCAN+rVV10's value.", "zero_point_term_to_add_eV": {"r²SCAN+rVV10": -0.05}}, {"quantity": "adsorption energy", "definition": "The energy of the path's start less that of the reactants apart. It's negative where the gas binds, before it reacts. Only places near the reacting sites were searched.", "eV": {"r²SCAN+rVV10": -0.59, "rev-vdW-DF2": -0.48, "RPBE": 0.15}, "agreement": "The slab's 2 methods with dispersion agree on the sign, and span 0.11 eV, or 19% of r²SCAN+rVV10's value. RPBE, without dispersion, has the opposite sign to r²SCAN+rVV10.", "zero_point_term_to_add_eV": {"r²SCAN+rVV10": 0.01}}, {"quantity": "reaction energy", "definition": "The energy of the path's end less that of the reactants apart. It's negative where the step releases energy. The product is the minimum in which this path ends, and may not be the lowest.", "eV": {"r²SCAN+rVV10": -4.16, "rev-vdW-DF2": -3.93, "RPBE": -3.0}, "agreement": "The slab's 2 methods with dispersion agree on the sign, and span 0.23 eV, or 6% of r²SCAN+rVV10's value. RPBE, without dispersion, has the same sign as r²SCAN+rVV10.", "zero_point_term_to_add_eV": {"r²SCAN+rVV10": -0.02}}, {"quantity": "reaction energy to the lowest product found", "definition": "The energy of a further splitting, to the lowest product of a separate search over sites and conformers, which a learned potential proposed and DFT relaxed. No path to that product was calculated. This case's series take this value. In it N85 is bonded to F87, W75, W74 and W78; F86 is bonded to W82, W81 and W78; F88 is bonded to W77, W81 and W74.", "eV": {"r²SCAN+rVV10": -9.9, "rev-vdW-DF2": -9.18, "RPBE": -7.77}, "agreement": "The slab's 2 methods with dispersion agree on the sign, and span 0.72 eV, or 7% of r²SCAN+rVV10's value. RPBE, without dispersion, has the same sign as r²SCAN+rVV10."}], "rate_constants": {"about": "log₁₀ of rates in s⁻¹ over one saddle at one site, by harmonic transition-state theory. Each takes its method's energies, and r²SCAN+rVV10's quantum vibrations of the atoms that the zero-point terms cover, with those under 50 cm⁻¹ raised to that. The spread is that of the methods with dispersion. It isn't the whole error, since tunnelling, other paths, anharmonic motion and the other atoms' entropy are left out. None is given where a barrier is too low for the theory, or from a molecule that the method binds by under 3kT. They haven't been checked against measurements, and aren't rates of growth or etching.", "tables": [{"of": "From the path's start over the saddle. The molecule can desorb instead, so this doesn't rank gases by how readily they react.", "rates": [{"celsius": 25, "log10_per_second": {"r²SCAN+rVV10": 11.2, "rev-vdW-DF2": null, "RPBE": null}}, {"celsius": 250, "log10_per_second": {"r²SCAN+rVV10": 12.0, "rev-vdW-DF2": null, "RPBE": null}}]}, {"of": "Backwards from the path's end over the saddle.", "rates": [{"celsius": 25, "log10_per_second": {"r²SCAN+rVV10": -49.7, "rev-vdW-DF2": -45.3, "RPBE": -41.3}, "spread_in_decades": 4.4}, {"celsius": 250, "log10_per_second": {"r²SCAN+rVV10": -22.8, "rev-vdW-DF2": -20.3, "RPBE": -18.1}, "spread_in_decades": 2.5}, {"celsius": 600, "log10_per_second": {"r²SCAN+rVV10": -8.6, "rev-vdW-DF2": -7.0, "RPBE": -5.7}, "spread_in_decades": 1.6}]}]}, "notes": ["Where two minima follow each other on the path, the saddle between them wasn't located. They can differ in conformation or in bonding.", "In the potential, 8 of the 12 paths that were found reached the product with no saddle."], "states": {"about": "All of these are r²SCAN+rVV10's, unless a key names another method. An atom's number is its place in the cell, and a bonded neighbour is any atom within about 1.3 times the sum of the covalent radii, which at a saddle can be a mere contact. Energies count from the surface before the step, with any arriving gas far away. An imaginary wavenumber is from DFT's curvature along a direction that the optimiser's model gave, so its size is a lower limit. Where a molecule has no bound empty level, its LUMO is a state of its box. A d band's centre is taken from 10 eV below the Fermi level to 5 eV above. The dipole is the whole cell's, and is positive where its positive end is on top.", "in_order": [{"state": "the surface before the step", "is": "a minimum", "bonded_neighbours_Å": {"W73": "C71 2.16, C61 2.16, C70 2.16", "W74": "C63 2.16, C71 2.16, C62 2.16"}, "bader_charges_e": {"W73": 0.72, "W74": 0.72}, "work_function_eV": 5.17, "d_band_centres_from_the_fermi_level_eV": {"W73": -0.37, "W74": -0.37}, "dipole_e_Å": -0.01}, {"state": "the arriving gas", "is": "a molecule of NF₃", "lengths_Å": {"F86–N85": 1.38}, "bonded_neighbours_Å": {"N85": "F87 1.38, F88 1.38, F86 1.38", "F86": "N85 1.38"}, "bader_charges_e": {"N85": 0.88, "F86": -0.29}, "homo_lumo_gap_eV": {"r²SCAN+rVV10": 8.08}}, {"state": "the path's start", "is": "a minimum", "energy_eV": -0.59, "lengths_Å": {"F86–N85": 1.39, "W73–F86": 4.38, "W74–N85": 2.32}, "bonded_neighbours_Å": {"W73": "C70 2.15, C61 2.16, C71 2.16", "W74": "C63 2.18, C62 2.18, C71 2.18, N85 2.32", "N85": "F88 1.39, F87 1.39, F86 1.39, W74 2.32", "F86": "N85 1.39"}, "bader_charges_e": {"W73": 0.74, "W74": 0.83, "N85": 0.7, "F86": -0.29, "sum over the atoms from the gas": -0.17}, "work_function_eV": 4.94, "dipole_e_Å": 0.1}, {"state": "intermediate 1", "is": "a minimum", "energy_eV": -0.59, "lengths_Å": {"F86–N85": 1.39, "W73–F86": 3.57, "W74–N85": 2.31}}, {"state": "the saddle", "is": "a saddle", "energy_eV": -0.46, "lengths_Å": {"F86–N85": 1.62, "W73–F86": 3.15, "W74–N85": 2.16}, "imaginary_wavenumber_per_cm": 347, "bonded_neighbours_Å": {"W73": "C70 2.14, C61 2.16, C71 2.16", "W74": "N85 2.16, C71 2.18, C62 2.18, C63 2.18", "N85": "F87 1.37, F88 1.37, F86 1.62, W74 2.16", "F86": "N85 1.62"}, "bader_charges_e": {"W73": 0.81, "W74": 0.88, "N85": 0.54, "F86": -0.4, "sum over the atoms from the gas": -0.42}, "work_function_eV": 5.28, "dipole_e_Å": -0.07}, {"state": "the path's end", "is": "a minimum", "energy_eV": -4.16, "lengths_Å": {"F86–N85": 3.04, "W73–F86": 2.2, "W74–N85": 1.99}, "bonded_neighbours_Å": {"W73": "C70 2.13, C71 2.14, C61 2.19, F86 2.20", "W74": "N85 1.99, C62 2.21, C71 2.21, C63 2.22", "N85": "F87 1.39, F88 1.39, W74 1.99", "F86": "W73 2.20, W77 2.21, W76 2.23"}, "bader_charges_e": {"W73": 0.99, "W74": 0.97, "N85": 0.09, "F86": -0.74, "sum over the atoms from the gas": -1.31}, "work_function_eV": 5.19, "dipole_e_Å": -0.02, "other_bonds_since_the_reactants": "W76–F86 and W77–F86 formed"}]}, "structures": {"about": "Positions in Å of the reacting groups and the atoms that hold them, with the vacuum along +z. The minima and saddles are r²SCAN+rVV10's. The slab is periodic in its plane, so two bonded atoms may be printed a cell apart.", "the path's start": "C61 -0.84 4.36 13.10; C62 -0.85 7.27 13.11; C63 -3.35 8.71 13.11; C70 -3.36 2.91 13.10; C71 -3.35 5.82 13.11; W73 -2.52 4.35 14.46; W74 -2.52 7.27 14.51; W76 0.00 2.91 14.46; W77 0.01 5.81 14.46; N85 -2.51 7.27 16.83; F86 -3.75 7.28 17.46; F87 -1.91 6.19 17.46; F88 -1.88 8.33 17.46", "the saddle": "C61 -0.84 4.36 13.10; C62 -0.85 7.27 13.11; C63 -3.35 8.71 13.11; C70 -3.35 2.91 13.11; C71 -3.35 5.82 13.11; W73 -2.52 4.35 14.46; W74 -2.51 7.26 14.51; W76 0.00 2.91 14.46; W77 0.01 5.81 14.46; N85 -2.46 7.14 16.66; F86 -1.73 5.78 17.15; F87 -1.74 8.01 17.43; F88 -3.60 6.99 17.41", "the path's end": "C61 -0.84 4.36 13.13; C62 -0.84 7.27 13.12; C63 -3.35 8.72 13.09; C70 -3.36 2.91 13.10; C71 -3.36 5.82 13.12; W73 -2.57 4.34 14.47; W74 -2.52 7.27 14.56; W76 0.02 2.88 14.47; W77 0.04 5.85 14.47; N85 -2.35 6.95 16.52; F86 -0.86 4.39 15.85; F87 -1.33 7.31 17.40; F88 -3.22 6.32 17.39"}, "run_times": ["search for the step's paths with the learned potential PET-MAD and D3(BJ) (88 atoms): 2,493 s on 16 vCPUs (AMD EPYC).", "starts for a second search with the learned potential PET-MAD and D3(BJ) (88 atoms): 421 s on 8 vCPUs (AMD EPYC).", "searches for saddles and their ends with a learned potential, and not DFT (88 atoms): 152 s on one shared H100.", "r²SCAN+rVV10 relaxation, with the learned potential PET-MAD choosing the steps, 7 runs (84 to 88 atoms): 102 to 1,680 s each on 16 vCPUs (AMD EPYC, AMD EPYC 9755, Intel Xeon 6975P-C, Intel Xeon Platinum 8259CL).", "r²SCAN+rVV10 single point, with a search for lower electronic states, 11 runs (84 to 88 atoms): 611 to 1,508 s each on 16 vCPUs (AMD EPYC, AMD EPYC 9755, Intel Xeon, Intel Xeon 6975P-C).", "r²SCAN+rVV10 relaxation of a molecule in the DFT code, with the learned potential PET-MAD choosing the steps (4 atoms): 17 s on 8 vCPUs (AMD EPYC).", "r²SCAN+rVV10 single point of a molecule in the DFT code, with a search for lower electronic states (4 atoms): 14 s on 8 vCPUs (AMD EPYC).", "r²SCAN+rVV10 search for saddles and their ends in the DFT code, with the learned potential PET-MAD choosing the steps (88 atoms): 4,852 s on 16 vCPUs (Intel Xeon).", "rev-vdW-DF2 single point, with a search for lower electronic states, 2 runs (84 to 88 atoms): 323 to 569 s each on 16 vCPUs (Intel Xeon, Intel Xeon Platinum 8488C).", "RPBE single point, with a search for lower electronic states, 2 runs (84 to 88 atoms): 349 to 697 s each on 16 vCPUs (AMD EPYC 9755, Intel Xeon).", "rev-vdW-DF2 single point of a molecule in the DFT code, with a search for lower electronic states (4 atoms): 11 s on 8 vCPUs (AMD EPYC).", "RPBE single point of a molecule in the DFT code, with a search for lower electronic states (4 atoms): 6 s on 8 vCPUs (AMD EPYC).", "rev-vdW-DF2 single points on 3 structures in the DFT code, with a search for lower electronic states (88 atoms): 760 s on 16 vCPUs (AMD EPYC).", "RPBE single points on 3 structures in the DFT code, with a search for lower electronic states (88 atoms): 758 s on 16 vCPUs (AMD EPYC).", "r²SCAN+rVV10 force constants by finite differences in the DFT code, 4 runs (84 to 88 atoms): 1,566 to 3,844 s each on 16 vCPUs (AMD EPYC, Intel Xeon).", "r²SCAN+rVV10 force constants by finite differences in the DFT code (4 atoms): 47 s on 8 vCPUs (AMD EPYC)."]}